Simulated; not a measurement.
{"formula": "BaYCrO4", "space_group": "Pnma", "property": "magnetic ground state among collinear orders", "method": {"name": "r²SCAN+U (U = 1 eV on Cr)", "program": "dft", "known_error": "On oxides and halides with a U in our tests, it told rightly whether a magnet has a net moment or is an antiferromagnet in 158 of 184, missed measured ordered moments by 0.3 μB on average, and gave an order to 10 of 11 that really have none. Its competing phases and elements may have used any of our builds. Put on one zero, their energies agreed within 0.13 meV per atom in nine of ten, but about one magnetic run in fifty ended in another state."}, "notes": ["The moments are spins alone, and a site's is that within a sphere whose radius is about 0.4 of its atom's shortest bond.", "A label such as Cr1 counts that element's sites, in the structure's order.", "In our tests on oxides, the gap in r²SCAN with a U missed measured ones by 0.5 eV on average, and was about as often too wide as too narrow."], "caution": "Some of these results are doubtful; see the notes after them.", "values": {"magnetic_order": "antiferromagnetic", "kind_of_order_is_decided_in_this_method": true, "net_moment_μB_per_formula_unit": 0.0, "site_moments_μB": {"Cr1": [2.26, -2.26], "Cr2": [2.38, -2.38]}, "list_of_orders": [{"order": "the ground state's order (spins opposed in all of the Cr1–Cr2 pairs at 3.85 Å, all at 4.02 Å and none at 4.77 Å)", "energy_meV_per_magnetic_atom": -53}, {"order": "spins opposed in all of the Cr1–Cr2 pairs at 3.85 Å, all at 4.02 Å and all at 4.77 Å", "energy_meV_per_magnetic_atom": -52}, {"order": "spins opposed in all of the Cr1–Cr2 pairs at 3.85 Å, half at 4.02 Å and none at 4.77 Å", "energy_meV_per_magnetic_atom": -47}, {"order": "spins opposed in all of the Cr1–Cr2 pairs at 3.85 Å, half at 4.02 Å and all at 4.77 Å", "energy_meV_per_magnetic_atom": -46}, {"order": "parallel spins", "energy_meV_per_magnetic_atom": 0}]}, "structure": {"cell": {"a": 13.047, "b": 5.681, "c": 10.207}, "sites": [["Ba", "4c", 0.0837, 0.25, 0.1023], ["Ba", "4c", 0.2915, 0.25, 0.8254], ["Y", "4c", 0.0859, 0.25, 0.4856], ["Y", "4c", 0.3566, 0.25, 0.1916], ["Cr", "4c", 0.0347, 0.25, 0.7821], ["Cr", "4c", 0.3105, 0.25, 0.4761], ["O", "4c", 0.2116, 0.25, 0.3245], ["O", "4c", 0.4145, 0.25, 0.6191], ["O", "8d", 0.0043, 0.0106, 0.6423], ["O", "8d", 0.1109, -0.0007, 0.8709], ["O", "8d", 0.2198, 0.0136, 0.5617]], "relaxed_in": "r²SCAN+U (U = 1 eV on Cr)", "starting_structure": "a guess, made by putting other elements into another crystal's structure, and relaxing or resizing it with learned potentials"}, "ground_state": {"method": "r²SCAN+U", "program": "dft", "energy_above_hull_meV_per_atom": 0}, "notes_on_the_results": {"notes": ["By their coarse meshes of k-points, the list's energies can be several meV off.", "Spins are opposed in all of the Cr1–Cr2 pairs at 3.83 Å and in all at 4.01 Å. The pairs that O bridges at over 140° are Cr–O–Cr at 3.83 Å (166°) and 4.01 Å (176°), all opposed.", "This is the lowest state found from 49 collinear starts. The list's distances and energies, per Cr, are from rougher runs with fewer k-points, on the structure relaxed from parallel spins. With the two compared states relaxed and with the full k-points, this state lies 56 meV per Cr below parallel spins. The list leaves out further states, from −45 up."]}}